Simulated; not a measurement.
{"formula": "BaAg3Si", "space_group": "I4mm", "property": "Bader charges", "method": {"name": "r²SCAN, with Bader's analysis of the density", "program": "our DFT code", "known_error": "In our tests on over 100 crystals, our DFT code's and VASP's mean charges of an element differed by 0.01 e in the median, and by about 0.3 e at most, in perchlorates, where our DFT code's match a calculation with all the electrons."}, "notes": ["A Bader charge is not an oxidation state: in a salt it's usually smaller, and in an alloy it also counts how the atoms share the space.", "Our own script averages the atoms' charges, and gives any maximum of the density on a bond between two like atoms of a non-metal or metalloid to those atoms.", "Electrons between the atoms, as in an electride, count as an atom's unless the density has a maximum there."], "caution": "The crystal's structure or ground state is in some doubt; see the notes after the results.", "values": {"mean_charges_e": {"Ba": 1.3, "Ag": -0.36, "Si": -0.21}, "mean_basin_volumes_Å3": {"Ba": 26.2, "Ag": 23.1, "Si": 20.4}}, "structure": {"cell": {"a": 4.769, "c": 10.194}, "sites": [["Ba", "2a", 0, 0, 0], ["Ag", "2a", 0, 0, 0.3948], ["Ag", "4b", 0, 0.5, 0.2376], ["Si", "2a", 0, 0, 0.6475]], "relaxed_in": "r²SCAN", "starting_structure": "a calculated one from the Alexandria database"}, "ground_state": {"method": "r²SCAN", "program": "our DFT code", "energy_above_hull_meV_per_atom": 55, "magnetic_order": "none"}, "notes_on_the_results": {"notes": ["The remaining notes are on the crystal's structure and ground state.", "Another structure of this formula, one from OQMD in space group P4/nmm, lies 15 meV per atom below the crystal."]}, "run_times": {"this_property": ["Our DFT code, r²SCAN single point with Bader charges (5 atoms, 864 k-points): 20 s on 4 vCPUs (AMD EPYC)."]}}